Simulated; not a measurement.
{"material": "amorphous Al₅₁Hf₂₉Ti₂₀ oxide", "family": "amorphous high-κ oxides", "design": {"base": "Al", "second": "Hf", "second_percent": 29, "third": "Ti", "third_percent": 20, "fourth": null, "fourth_percent": 0, "nitrogen": 0}, "nominal_atomic_percent": {"Al": 18.58, "Hf": 10.56, "O": 63.57, "Ti": 7.29}, "method": "One cell of this glass, which learned potentials quenched from the melt and DFT then relaxed. One cell's values scatter about the glass's. Springs kept the hot anions from pairing. So fast a quench leaves more disorder than a real glass has, and the composition may really crystallise or unmix. VASP then calculated the cells in r²SCAN+rVV10 at one k-point, without spin. A cell counts as relaxed if no force is over 0.15 eV/Å. A learned potential proposes how the ions follow a strain or a field, and directions in which it slides are pinned. That can leave one cell's modulus a fifth too high. The moduli are Voigt's averages, an upper bound. Neighbours are counted within 1.32 times the cation's usual distance to its three nearest anions, and their means are over the cations. The mean bond length averages each kind of bond's median. The formation energy is from the elements' crystals and molecules, whose runs had their own cutoff and k-meshes, with no correction. The electrons' responses are plain r²SCAN's. The spectrum is of independent electrons on a finer mesh, with the empty bands raised by HSE06's shift. Tauc's line is fitted where α is 30,000 to 200,000 per cm, and no gap is given where it ends well below the cells' lowest transitions. The index is at 633 nm, from ε∞ in a finite field, with that spectrum's dispersion.", "check_against_measurements": {"summary": "Against measurements on dense films and bulk glasses of oxides and oxynitrides, this method's mean error, and its root-mean-square error in a change, were: density 1% low and 5% (45 cases); Young's modulus 18% low and 21% (29 cases); index 1% high and 3% (34 cases); dielectric constant κ 3% low and 37% (76 cases); Tauc gap 13% low and 23% (31 cases, and 1 with no value). Over amorphous materials of all sorts, they were 1% high and 2% for 50 bond lengths, and 1% high and 13% for 53 coordination numbers. No formation energy or thermal conductivity was compared.", "properties": {"density": {"bar": "met", "least_change_taken_as_resolved": "12%"}, "Young's modulus": {"bar": "missed, with an error in a change of 21% (23% among films), against a bar of 11% and 64% for predicting no change", "least_change_taken_as_resolved": "26%"}, "refractive index": {"bar": "missed, with an error in a change of 4.1% among films, against a bar of 3.5% and 19% for predicting no change", "least_change_taken_as_resolved": "7%"}, "dielectric constant κ": {"bar": "missed, with an error in a change of 37% (45% among films), against a bar of 15% and 90% for predicting no change", "least_change_taken_as_resolved": "57%"}, "Tauc gap": {"bar": "missed, with an error in a change of 23%, against a bar of 9% and 39% for predicting no change", "least_change_taken_as_resolved": "26%"}, "mean bond length": {"bar": "missed, with an error in a change of 2.7% among films, against a bar of 2% and 22% for predicting no change", "least_change_taken_as_resolved": "4%"}, "mean coordination number": {"bar": "missed, with an error in a change of 13% (15% among films), against a bar of 10% and 69% for predicting no change", "least_change_taken_as_resolved": "17%"}}}, "atoms_in_the_cell": {"Al": 18, "Hf": 11, "O": 63, "Ti": 7}, "density_g_per_cm3": 5.66, "youngs_modulus_gpa": 133.491, "mean_coordination": 5.444, "mean_bond_length_angstrom": 1.961, "formation_energy_ev_per_atom": -3.401, "bulk_modulus_gpa": 128.211, "shear_modulus_gpa": 50.318, "failures": [], "structure_from_the_learned_potential": {"cubic_cell_side_angstrom": 10.363, "positions_angstrom": {"Al": [[1.97, 0.94, 8.047], [8.369, 6.03, 0.196], [9.118, 9.844, 1.414], [6.505, 8.915, 0.52], [6.538, 8.342, 3.357], [10.133, 0.89, 3.603], [2.352, 4.367, 5.911], [4.83, 2.04, 8.208], [7.348, 6.046, 5.813], [1.983, 2.127, 0.119], [1.009, 3.483, 8.246], [1.689, 1.743, 5.271], [6.922, 1.361, 0.208], [9.743, 4.037, 4.637], [3.835, 0.458, 0.938], [1.954, 9.713, 2.839], [5.097, 5.428, 7.383], [5.244, 3.527, 5.353]], "Hf": [[1.542, 8.642, 10.071], [9.324, 8.264, 4.025], [3.836, 7.106, 1.59], [5.495, 4.056, 0.29], [1.683, 8.703, 6.433], [1.605, 6.676, 3.919], [7.928, 3.544, 8.353], [8.495, 8.401, 8.879], [4.509, 8.781, 8.499], [10.003, 6.217, 7.25], [5.101, 0.202, 5.804]], "O": [[2.428, 9.585, 8.438], [5.298, 8.916, 4.458], [6.618, 2.628, 1.486], [7.139, 4.893, 9.98], [9.329, 6.523, 9.187], [3.495, 1.024, 5.037], [6.542, 4.575, 4.757], [2.623, 6.829, 5.821], [1.769, 5.122, 7.597], [5.474, 0.182, 0.411], [6.179, 2.422, 9.295], [0.95, 4.954, 4.927], [7.02, 0.357, 5.403], [8.255, 2.284, 6.952], [1.861, 2.808, 6.781], [3.543, 2.291, 1.27], [8.926, 5.148, 5.73], [3.769, 8.491, 10.334], [7.925, 9.201, 2.695], [3.303, 1.71, 9.005], [9.158, 1.262, 2.14], [0.825, 1.857, 9.025], [1.541, 1.03, 3.517], [4.087, 6.709, 8.231], [5.12, 0.238, 7.843], [6.005, 5.048, 2.051], [2.615, 3.19, 4.363], [7.552, 7.251, 4.35], [2.128, 8.18, 1.814], [5.648, 6.728, 6.171], [2.046, 5.418, 2.263], [6.757, 4.833, 7.319], [3.836, 6.72, 3.571], [9.542, 4.967, 1.006], [0.731, 2.984, 1.295], [4.088, 5.536, 0.386], [6.381, 8.465, 9.092], [0.075, 9.602, 2.632], [5.606, 8.075, 1.856], [7.832, 7.632, 0.52], [2.07, 0.263, 0.542], [7.815, 10.187, 0.216], [10.23, 2.315, 4.824], [8.238, 7.221, 7.095], [4.098, 4.639, 6.073], [10.234, 6.893, 3.006], [8.532, 2.459, 10.156], [10.022, 9.102, 10.351], [3.661, 0.067, 2.631], [0.665, 7.918, 8.039], [1.98, 8.746, 4.342], [4.474, 4.207, 8.691], [0.138, 7.517, 5.585], [5.293, 2.28, 6.535], [1.368, 0.375, 6.459], [3.861, 8.898, 6.484], [9.574, 10.157, 4.904], [1.943, 3.955, 9.835], [9.797, 4.244, 8.15], [8.725, 9.969, 7.69], [8.649, 3.759, 3.156], [5.201, 2.693, 3.756], [1.728, 6.477, 10.155]], "Ti": [[9.252, 2.957, 1.382], [6.717, 3.806, 3.061], [3.486, 1.961, 3.316], [4.294, 7.469, 5.221], [8.554, 0.634, 6.265], [1.044, 4.963, 0.914], [2.966, 5.498, 9.089]]}}, "structure_relaxed_by_dft": {"cubic_cell_side_angstrom": 10.362, "positions_angstrom": {"Al": [[1.971, 0.945, 8.039], [8.362, 6.018, 0.199], [9.116, 9.836, 1.426], [6.501, 8.909, 0.53], [6.526, 8.33, 3.347], [10.125, 0.891, 3.615], [2.352, 4.382, 5.91], [4.837, 2.032, 8.205], [7.355, 6.044, 5.823], [1.99, 2.128, 0.112], [1.014, 3.492, 8.244], [1.693, 1.753, 5.265], [6.932, 1.355, 0.213], [9.742, 4.039, 4.638], [3.837, 0.444, 0.927], [1.944, 9.714, 2.833], [5.104, 5.427, 7.379], [5.226, 3.518, 5.337]], "Hf": [[1.533, 8.633, 10.054], [9.309, 8.261, 4.05], [3.808, 7.102, 1.573], [5.482, 4.032, 0.302], [1.686, 8.711, 6.43], [1.6, 6.688, 3.911], [7.93, 3.544, 8.366], [8.484, 8.398, 8.889], [4.506, 8.781, 8.493], [10.008, 6.22, 7.262], [5.089, 0.2, 5.794]], "O": [[2.435, 9.589, 8.428], [5.294, 8.91, 4.455], [6.634, 2.619, 1.491], [7.134, 4.874, 9.99], [9.325, 6.521, 9.193], [3.48, 1.023, 5.031], [6.545, 4.556, 4.763], [2.62, 6.833, 5.817], [1.768, 5.131, 7.594], [5.481, 0.174, 0.414], [6.179, 2.416, 9.301], [0.955, 4.953, 4.914], [7.021, 0.342, 5.414], [8.251, 2.296, 6.943], [1.861, 2.818, 6.775], [3.567, 2.294, 1.249], [8.935, 5.152, 5.733], [3.757, 8.499, 10.334], [7.911, 9.199, 2.697], [3.306, 1.708, 9.0], [9.16, 1.262, 2.143], [0.829, 1.867, 9.018], [1.536, 1.036, 3.507], [4.096, 6.71, 8.224], [5.125, 0.236, 7.835], [5.98, 5.028, 2.064], [2.629, 3.194, 4.36], [7.54, 7.243, 4.347], [2.109, 8.181, 1.817], [5.655, 6.726, 6.167], [2.057, 5.435, 2.247], [6.769, 4.844, 7.33], [3.818, 6.747, 3.563], [9.541, 4.957, 0.998], [0.743, 2.99, 1.287], [4.094, 5.526, 0.376], [6.374, 8.471, 9.091], [0.064, 9.597, 2.655], [5.588, 8.065, 1.853], [7.816, 7.62, 0.522], [2.065, 0.267, 0.545], [7.822, 10.179, 0.219], [10.238, 2.324, 4.82], [8.244, 7.235, 7.09], [4.101, 4.647, 6.065], [10.22, 6.895, 3.009], [8.54, 2.445, 10.154], [10.02, 9.086, 0.009], [3.651, 0.074, 2.627], [0.674, 7.918, 8.05], [1.973, 8.755, 4.343], [4.477, 4.201, 8.677], [0.15, 7.519, 5.587], [5.272, 2.277, 6.526], [1.368, 0.384, 6.452], [3.863, 8.899, 6.476], [9.571, 10.16, 4.919], [1.957, 3.958, 9.829], [9.798, 4.245, 8.161], [8.729, 9.979, 7.71], [8.661, 3.763, 3.158], [5.2, 2.674, 3.75], [1.746, 6.48, 10.158]], "Ti": [[9.255, 2.956, 1.382], [6.721, 3.794, 3.065], [3.479, 1.959, 3.3], [4.294, 7.462, 5.218], [8.547, 0.636, 6.28], [1.044, 4.973, 0.903], [2.987, 5.486, 9.087]]}}, "run_times": ["melt and quench on the learned potential PET-MAD-S 1.6 (with VASP's single points, to correct its pressure), 6 runs (96 to 99 atoms): 5,063 to 6,967 s each on 4 vCPUs (AMD EPYC).", "r²SCAN+rVV10 relaxation in VASP, 6 runs (96 to 99 atoms): 294 to 1,549 s each on 16 vCPUs (AMD EPYC, Intel Xeon).", "r²SCAN response to a field in VASP, 4 runs (96 to 99 atoms): 639 to 1,343 s each on 16 vCPUs (AMD EPYC, Intel Xeon).", "r²SCAN+rVV10 force constants in VASP, 4 runs (96 to 99 atoms): 699 to 1,108 s each on 16 vCPUs (AMD EPYC, Intel Xeon).", "r²SCAN+rVV10 elastic constants in VASP, 6 runs (96 to 99 atoms): 938 to 1,417 s each on 16 vCPUs (AMD EPYC, Intel Xeon).", "HSE06 levels in VASP, 4 runs (96 to 99 atoms): 144 to 185 s each on 16 vCPUs (AMD EPYC, Intel Xeon).", "r²SCAN optical spectrum in VASP, 4 runs (96 to 99 atoms): 514 to 1,039 s each on 16 vCPUs (AMD EPYC, Intel Xeon)."]}